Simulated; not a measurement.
{"formula": "TbPtAl", "space_group": "Pnma", "property": "electric field gradients and quadrupole couplings", "method": {"name": "r²SCAN", "program": "our DFT code", "known_error": "These runs use's own PAW data, which differ from the ground state's."}, "notes": ["The gradients are for atoms at rest. Vzz is the tensor's principal value of largest size. A coupling is the size of eQVzz/h, for the isotope's tabulated quadrupole moment Q (Stone, IAEA, INDC(NDS)-0833, 2021).", "Spin–orbit coupling is left out, which can move the gradients at and beside Pt. In our tests it moved some heavy elements' by next to nothing, and Bi's in Bi₂Se₃ by over half.", "We haven't compared a gradient at Pt with measurement, so the known error doesn't cover it.", "In our tests on five metals of lanthanides with 4f in the core, each relaxed in both codes, our DFT code's and VASP's gradients at atoms other than the lanthanide and Pt differed by up to a quarter, and small ones and their asymmetries by more.", "Any hyperfine field from the 4f moments of Tb is left out.", "The remaining notes are on the crystal's structure and ground state.", "Tb is calculated as trivalent, with its 4f electrons held in the core, so their moment and levels are left out. Its PAW file is pslibrary's, regenerated with an added f projector that was set by agreement with VASP.", "The ground state's values with spin–orbit coupling are our DFT code's without it, plus the changes that VASP finds in r²SCAN, since our DFT code can't add it with our PAW files that hold 4f electrons in the core."], "caution": "Some of these results are doubtful; see the notes after them.", "structure": {"cell": {"a": 6.913, "b": 4.421, "c": 7.718}, "sites": [["Tb", "4c", 0.03, 0.25, 0.181], ["Pt", "4c", 0.274, 0.25, 0.8836], ["Al", "4c", 0.1435, 0.25, 0.5643]], "relaxed_in": "r²SCAN", "starting_structure": "a calculated one from the Materials Project"}, "values": {"sites": {"Tb": {"Vzz_1e21_V_per_m2": null}, "Pt": {"Vzz_1e21_V_per_m2": 33.6, "asymmetry": 0.45, "Vzz_axis": "at 47° to its shortest bond (to Al)"}, "Al": {"Vzz_1e21_V_per_m2": -1.16, "asymmetry": 0.56, "isotope": "27Al", "quadrupole_coupling_size_MHz": 4.11, "highest_NQR_line_MHz": 1.17}}}, "ground_state": {"method": "r²SCAN", "program": "our DFT code", "energy_above_hull_meV_per_atom": 0, "magnetic_order_without_4f_moments": "none"}, "notes_on_the_results": {"notes": ["In 10²¹ V/m², Vzz comes out as +11.2 (asymmetry 0.01) at Tb. That isn't given as a value, since the 4f electrons are frozen as a round shell, which leaves out their own gradient.", "By Löwdin's projections in our DFT code, Pt's d orbitals hold 8.98 electrons, and dxy + dx²−y² − (dxz + dyz)/2 − dz² is −0.01, with z along the axis of Vzz. These counts move charge from anions to cations, so they compare only between sites with like neighbours, and to about 0.03 electron. A positive imbalance makes Vzz more positive, but uneven p orbitals, which aren't counted, often outweigh it.", "The gradient at Pt is what is left of large parts that cancel.", "At Al, a coarser mesh of k-points may change the gradient by up to a quarter, or by 0.04 × 10²¹ V/m² where it is small.", "The remaining notes are on the crystal's structure and ground state.", "Learned potentials relaxed some other structures of this formula and put them higher, and DFT didn't calculate them, so one may still be lower."]}, "run_times": {"this_property": ["Our DFT code, r²SCAN single point with electric field gradients (12 atoms, 792 k-points): 38 s on 4 vCPUs (Intel Xeon).", "Our DFT code, r²SCAN single point with electric field gradients on a coarser k-mesh as a check (12 atoms, 400 k-points): 72 s on 4 vCPUs (Intel Xeon).", "Our DFT code, r²SCAN single point (12 atoms, 400 k-points): 13 s on 16 vCPUs (AMD EPYC).", "Together these used 11 vCPU-minutes."]}}